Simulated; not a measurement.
{"formula": "La2MgZn3Ge4", "space_group": "P-4m2", "property": "plasma frequency and Fermi velocity", "method": {"name": "r²SCAN", "program": "The DFT code and BoltzTraP2 26.3.1", "known_error": "In our tests on 28 metals, its plasma frequencies missed the measured ones by 13% in the median and were mostly too high, most of all in the magnets Fe and FeSn, at 1.7 and 2.6 times the measured."}, "notes": ["BoltzTraP2 interpolated the bands from 1650 irreducible k-points. The sums over the Fermi surface are at 300 K, without spin–orbit coupling. The plasma frequency is Drude's, unscreened. All electrons are taken to have one mean free path λ, which isn't calculated. Correlations that make electrons heavier are left out."], "values": {"plasma_frequency_eV": 3.93, "rms_fermi_velocity_1e5_m_per_s": 6.29, "resistivity_times_mean_free_path_1e-16_ohm_m2": 22.7, "lowest_plasma_frequency_eV": 1.94, "highest_plasma_frequency_eV": 4.62, "resistivity_times_mean_free_path_along_best_axis_1e-16_ohm_m2": 17.3, "resistivity_times_mean_free_path_along_worst_axis_1e-16_ohm_m2": 62.2}, "structure": {"cell": {"a": 4.465, "c": 10.314}, "sites": [["La", "2g", 0, 0.5, 0.2677], ["Mg", "1a", 0, 0, 0], ["Zn", "1b", 0.5, 0.5, 0], ["Zn", "2g", 0, 0.5, 0.6195], ["Ge", "1c", 0.5, 0.5, 0.5], ["Ge", "1d", 0, 0, 0.5], ["Ge", "2g", 0, 0.5, 0.8576]], "relaxed_in": "r²SCAN", "starting_structure": "a calculated one from the Alexandria database"}, "ground_state": {"method": "r²SCAN", "program": "dft", "energy_above_hull_meV_per_atom": 41, "magnetic_order": "none"}, "notes_on_the_results": {"notes": ["The plasma frequency is 4.62 eV in the ab plane and 1.94 along c, with a root mean square of 3.93. On their own k-mesh, these sums have 0.31 states per eV and atom at the Fermi level.", "The resistivity times λ is 17.3 × 10⁻¹⁶ Ω m² in the ab plane and 62.2 along c, with a harmonic mean of 22.7."]}, "run_times": {"this_property": ["r²SCAN single point with band energies (10 atoms, 256 k-points, bands at 50 k-points): 27 s on 4 vCPUs (AMD EPYC).", "r²SCAN single point with band energies, 8 runs (10 atoms, 256 k-points): from 11 s (bands at 105 k-points) to 70 s (bands at 1,650 k-points) on 16 vCPUs (AMD EPYC), summing to 4.1 min.", "BoltzTraP2, band interpolation and Boltzmann transport, 5 runs (10 atoms, 5 bands): from 7 s (105 irreducible k-points) to 21 s (1,650 irreducible k-points) on 4 vCPUs (AMD EPYC), summing to 51 s.", "Together these used 70 vCPU-minutes."]}}